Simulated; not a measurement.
{"material": "amorphous Hf₅₇La₄₃ oxynitride with 32% N", "family": "amorphous high-κ oxides", "design": {"base": "Hf", "second": "La", "second_percent": 43, "third": null, "third_percent": 0, "fourth": null, "fourth_percent": 0, "nitrogen": 32}, "nominal_atomic_percent": {"Hf": 22.45, "La": 16.94, "N": 19.4, "O": 41.22}, "method": "One cell of this glass, which learned potentials quenched from the melt and DFT then relaxed. One cell's values scatter about the glass's. Springs kept the hot anions from pairing. So fast a quench leaves more disorder than a real glass has, and the composition may really crystallise or unmix. VASP then calculated the cells in r²SCAN+rVV10 at one k-point, without spin. A cell counts as relaxed if no force is over 0.15 eV/Å. A learned potential proposes how the ions follow a strain or a field, and directions in which it slides are pinned. That can leave one cell's modulus a fifth too high. The moduli are Voigt's averages, an upper bound. Neighbours are counted within 1.32 times the cation's usual distance to its three nearest anions, and their means are over the cations. The mean bond length averages each kind of bond's median. The formation energy is from the elements' crystals and molecules, whose runs had their own cutoff and k-meshes, with no correction. The electrons' responses are plain r²SCAN's. The spectrum is of independent electrons on a finer mesh, with the empty bands raised by HSE06's shift. Tauc's line is fitted where α is 30,000 to 200,000 per cm, and no gap is given where it ends well below the cells' lowest transitions. The index is at 633 nm, from ε∞ in a finite field, with that spectrum's dispersion.", "check_against_measurements": {"summary": "Against measurements on dense films and bulk glasses of oxides and oxynitrides, this method's mean error, and its root-mean-square error in a change, were: density 1% low and 5% (45 cases); Young's modulus 18% low and 21% (29 cases); index 1% high and 3% (34 cases); dielectric constant κ 3% low and 37% (76 cases); Tauc gap 13% low and 23% (31 cases, and 1 with no value). Over amorphous materials of all sorts, they were 1% high and 2% for 50 bond lengths, and 1% high and 13% for 53 coordination numbers. No formation energy or thermal conductivity was compared.", "properties": {"density": {"bar": "met", "least_change_taken_as_resolved": "12%"}, "Young's modulus": {"bar": "missed, with an error in a change of 21% (23% among films), against a bar of 11% and 64% for predicting no change", "least_change_taken_as_resolved": "26%"}, "refractive index": {"bar": "missed, with an error in a change of 4.1% among films, against a bar of 3.5% and 19% for predicting no change", "least_change_taken_as_resolved": "7%"}, "dielectric constant κ": {"bar": "missed, with an error in a change of 37% (45% among films), against a bar of 15% and 90% for predicting no change", "least_change_taken_as_resolved": "57%"}, "Tauc gap": {"bar": "missed, with an error in a change of 23%, against a bar of 9% and 39% for predicting no change", "least_change_taken_as_resolved": "26%"}, "mean bond length": {"bar": "missed, with an error in a change of 2.7% among films, against a bar of 2% and 22% for predicting no change", "least_change_taken_as_resolved": "4%"}, "mean coordination number": {"bar": "missed, with an error in a change of 13% (15% among films), against a bar of 10% and 69% for predicting no change", "least_change_taken_as_resolved": "17%"}}}, "known_limit": "In the comparison with measurements, five of nine films with much La or Zr had a calculated κ of 1.6 to 1.8 times the measured one, though two of LaLuO₃ had a third too little. So a rise in κ that comes from adding either may not be real.", "atoms_in_the_cell": {"Hf": 23, "La": 16, "N": 20, "O": 40}, "density_g_per_cm3": 8.311, "youngs_modulus_gpa": 123.082, "mean_coordination": 6.154, "mean_bond_length_angstrom": 2.293, "formation_energy_ev_per_atom": -3.033, "static_dielectric_constant": 24.811, "refractive_index": 2.329, "tauc_gap_ev": 3.464, "bulk_modulus_gpa": 113.113, "shear_modulus_gpa": 46.67, "electronic_dielectric_constant": 5.141, "hse06_gap_between_levels_at_gamma_ev": 3.428, "failures": [], "structure_from_the_learned_potential": {"cubic_cell_side_angstrom": 11.344, "positions_angstrom": {"Hf": [[2.086, 4.901, 1.642], [2.502, 2.56, 4.257], [7.937, 0.367, 0.09], [9.632, 0.601, 7.61], [9.576, 8.863, 6.97], [7.627, 5.613, 3.889], [1.619, 5.713, 9.435], [4.286, 11.129, 9.402], [0.402, 0.244, 4.808], [5.24, 6.301, 1.621], [7.275, 4.628, 11.258], [10.089, 8.871, 10.074], [8.612, 3.012, 5.62], [7.144, 2.195, 9.041], [8.1, 8.255, 1.241], [9.938, 8.519, 3.728], [3.521, 5.82, 7.176], [2.512, 1.857, 0.667], [6.567, 11.005, 7.311], [10.476, 6.276, 1.435], [0.87, 11.104, 9.358], [5.282, 2.764, 6.277], [4.457, 3.698, 10.096]], "La": [[9.751, 5.774, 9.366], [7.311, 5.469, 7.397], [1.579, 8.452, 7.348], [5.0, 10.201, 1.708], [11.091, 10.847, 1.467], [5.513, 8.021, 5.303], [3.684, 11.082, 5.757], [1.481, 3.072, 7.438], [10.552, 2.635, 10.579], [11.115, 5.541, 5.428], [10.467, 2.965, 2.73], [5.496, 7.65, 9.732], [7.979, 11.225, 4.161], [2.196, 8.069, 3.791], [2.29, 8.321, 11.059], [5.568, 2.545, 2.595]], "N": [[7.785, 1.71, 7.117], [3.048, 7.21, 9.05], [0.418, 9.692, 10.836], [8.974, 6.818, 2.706], [1.135, 1.281, 3.198], [10.29, 10.562, 3.741], [4.106, 9.798, 10.955], [8.488, 10.461, 6.587], [3.054, 4.38, 8.867], [4.536, 1.809, 4.608], [2.538, 10.549, 8.428], [5.283, 5.359, 11.104], [3.136, 7.34, 5.791], [10.754, 7.961, 5.532], [10.698, 10.09, 8.2], [9.558, 7.312, 11.306], [8.797, 9.925, 0.124], [6.147, 7.932, 0.89], [5.015, 1.02, 7.486], [6.819, 4.008, 5.385]], "O": [[6.775, 0.448, 1.755], [0.16, 7.368, 9.169], [8.936, 1.042, 9.609], [9.567, 4.556, 0.714], [0.023, 8.255, 2.331], [1.969, 1.307, 5.888], [5.839, 3.648, 8.374], [3.648, 1.615, 10.274], [0.909, 3.234, 1.109], [8.441, 3.661, 9.673], [0.196, 4.217, 9.267], [7.428, 6.037, 9.794], [5.996, 10.403, 5.5], [0.513, 5.405, 2.827], [0.037, 1.441, 8.516], [1.031, 3.662, 5.078], [3.664, 3.969, 6.221], [1.117, 5.994, 0.122], [7.986, 9.208, 3.051], [3.293, 3.902, 2.968], [5.508, 9.646, 8.302], [9.517, 1.325, 1.021], [3.902, 1.054, 1.797], [5.38, 6.622, 7.392], [6.811, 4.756, 1.991], [8.831, 7.849, 8.465], [8.435, 2.067, 3.815], [4.071, 9.296, 3.657], [3.229, 6.7, 1.812], [6.39, 2.812, 11.03], [3.283, 3.69, 0.413], [1.592, 9.989, 5.203], [5.785, 6.509, 3.595], [9.373, 4.454, 4.195], [0.968, 0.92, 11.103], [10.34, 1.425, 5.878], [1.341, 5.708, 7.281], [9.5, 4.466, 6.877], [7.74, 6.871, 5.482], [6.498, 0.375, 9.841]]}}, "structure_relaxed_by_dft": {"cubic_cell_side_angstrom": 11.313, "positions_angstrom": {"Hf": [[2.0, 4.978, 1.584], [2.609, 2.566, 4.209], [7.894, 0.455, 0.127], [9.641, 0.619, 7.584], [9.545, 8.851, 6.966], [7.623, 5.636, 3.929], [1.745, 5.479, 9.505], [4.278, 11.088, 9.423], [0.461, 0.252, 4.784], [5.246, 6.165, 1.663], [7.345, 4.531, 11.285], [9.988, 8.929, 10.073], [8.561, 3.041, 5.636], [7.216, 2.201, 9.042], [8.043, 8.245, 1.254], [9.921, 8.579, 3.718], [3.471, 5.752, 7.052], [2.488, 2.029, 0.845], [6.548, 11.0, 7.359], [10.432, 6.272, 1.46], [0.894, 11.144, 9.351], [5.237, 2.783, 6.247], [4.317, 3.572, 9.95]], "La": [[9.784, 5.831, 9.417], [7.326, 5.483, 7.48], [1.554, 8.386, 7.387], [4.955, 10.139, 1.703], [11.133, 10.875, 1.487], [5.509, 7.995, 5.327], [3.695, 11.047, 5.739], [1.248, 3.107, 7.25], [10.54, 2.654, 10.602], [11.076, 5.595, 5.349], [10.44, 2.839, 2.872], [5.413, 7.666, 9.699], [7.907, 11.196, 4.191], [2.158, 8.044, 3.775], [2.139, 8.283, 10.986], [5.775, 2.451, 2.516]], "N": [[7.79, 1.697, 7.111], [3.071, 7.051, 9.089], [0.369, 9.766, 10.798], [8.979, 6.846, 2.764], [1.278, 1.191, 3.12], [10.246, 10.643, 3.729], [4.089, 9.682, 10.902], [8.457, 10.446, 6.587], [3.045, 4.204, 8.55], [4.603, 1.805, 4.563], [2.534, 10.514, 8.447], [5.241, 4.905, 11.297], [3.08, 7.343, 5.771], [10.747, 7.99, 5.505], [10.717, 10.083, 8.147], [9.554, 7.355, 0.01], [8.676, 9.899, 0.109], [6.111, 7.786, 0.873], [4.966, 1.015, 7.431], [6.801, 4.068, 5.478]], "O": [[6.784, 0.354, 1.825], [0.238, 7.371, 9.21], [8.97, 1.035, 9.578], [9.491, 4.595, 0.682], [0.031, 8.366, 2.316], [1.986, 1.357, 5.814], [5.824, 3.583, 8.448], [3.76, 1.64, 10.366], [0.729, 3.295, 1.296], [8.466, 3.725, 9.551], [0.168, 4.224, 9.238], [7.329, 6.003, 9.881], [5.984, 10.344, 5.542], [0.614, 5.665, 2.881], [0.042, 1.487, 8.493], [0.976, 3.646, 4.805], [3.585, 3.961, 5.926], [0.985, 6.044, 0.153], [7.933, 9.192, 3.078], [3.223, 3.543, 2.473], [5.464, 9.604, 8.297], [9.531, 1.303, 1.052], [3.998, 1.047, 1.686], [5.331, 6.529, 7.334], [6.909, 4.743, 2.069], [8.799, 7.86, 8.49], [8.217, 2.103, 3.81], [4.052, 9.277, 3.657], [3.243, 6.63, 1.8], [6.925, 2.521, 11.232], [2.633, 3.939, 11.154], [1.584, 9.974, 5.212], [5.74, 6.431, 3.64], [9.343, 4.43, 4.184], [1.087, 1.022, 11.12], [10.359, 1.483, 5.84], [1.314, 5.683, 7.256], [9.521, 4.455, 6.837], [7.74, 6.908, 5.532], [6.494, 0.353, 9.73]]}}, "run_times": ["melt and quench on the learned potential PET-MAD-S 1.6 (with VASP's single points, to correct its pressure), 6 runs (99 atoms): 6,648 to 7,820 s each on 4 vCPUs (AMD EPYC).", "r²SCAN+rVV10 relaxation in VASP, 6 runs (99 atoms): 645 to 7,101 s each on 16 vCPUs (AMD EPYC, Intel Xeon).", "r²SCAN response to a field in VASP, 4 runs (99 atoms): 2,112 to 5,025 s each on 16 vCPUs (AMD EPYC, Intel Xeon).", "r²SCAN+rVV10 force constants in VASP, 4 runs (99 atoms): 827 to 1,543 s each on 16 vCPUs (AMD EPYC, Intel Xeon).", "r²SCAN+rVV10 elastic constants in VASP, 6 runs (99 atoms): 2,267 to 5,854 s each on 16 vCPUs (AMD EPYC).", "HSE06 levels in VASP, 4 runs (99 atoms): 374 to 552 s each on 16 vCPUs (AMD EPYC, Intel Xeon).", "r²SCAN optical spectrum in VASP, 4 runs (99 atoms): 965 to 1,878 s each on 16 vCPUs (AMD EPYC, Intel Xeon)."]}